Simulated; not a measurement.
{"formula": "CrSnO(BO3)", "space_group": "Pnma", "property": "altermagnetism and spin splitting", "method": {"name": "r²SCAN+U (U = 1 eV on Cr)", "program": "dft", "known_error": "Its classing of a given order agreed with a second analysis for all 137 antiferromagnets in our tests, and r²SCAN overstated the largest splitting by 40% in the one metal that we set against photoemission (Yang et al., arXiv:2405.12575)."}, "notes": ["These values belong to the calculated collinear order, which may well not be the real one, and another order would have others.", "A mean splitting is over a k-mesh with points where symmetry allows no splitting, which in our tests made it typically 5% too low, and can hide most of a small one.", "The remaining notes are on the crystal's structure and ground state.", "In our tests on oxides, the gap in r²SCAN with a U missed measured ones by 0.5 eV on average, and was about as often too wide as too narrow.", "r²SCAN+U can choose the wrong magnetic order, or give one to a crystal that really has none."], "caution": "Some of these results are doubtful; see the notes after them.", "values": {"is_altermagnet": true, "largest_spin_moment_within_a_sphere_μB": 2.39, "wave_type": "d", "mean_splitting_in_the_top_1_eV_of_filled_states_eV": 0.054, "mean_splitting_in_the_bottom_1_eV_of_empty_states_eV": 0.02, "largest_splitting_in_those_filled_states_eV": 0.323, "is_clearly_below_other_sorts_of_order": false, "best_other_order_less_best_altermagnet_meV_per_magnetic_atom": 0.3}, "structure": {"cell": {"a": 7.255, "b": 5.869, "c": 7.888}, "sites": [["Cr", "4a", 0, 0, 0], ["Sn", "4c", 0.092, 0.25, 0.3607], ["B", "4c", 0.2792, 0.25, 0.7705], ["O", "4c", 0.1642, 0.25, 0.9091], ["O", "4c", 0.3978, 0.25, 0.3676], ["O", "8d", 0.162, 0.5469, 0.2012]], "relaxed_in": "r²SCAN+U (U = 1 eV on Cr)", "starting_structure": "a guess, made by putting other elements into another crystal's structure, and relaxing or resizing it with learned potentials"}, "ground_state": {"method": "r²SCAN+U", "program": "dft", "energy_above_hull_meV_per_atom": 0, "magnetic_order": "antiferromagnetic"}, "notes_on_the_results": {"notes": ["In the calculated order, spins are opposed in all of the Cr–Cr pairs at 2.93 Å. The real crystal's pattern can be another.", "It is an altermagnet, of d-wave type. No translation or inversion takes one spin's atoms to the other's, but a twofold screw rotation does. So the two spins' bands are split, with a sign that changes across two surfaces through Γ. Of the orders that were searched, the best that isn't an altermagnet lies within 0.5 meV per Cr of it, which is too close to rank. That compares the best order of each sort on the structure and k-points of the search's rougher runs, and so leaves out what each gains by relaxing. An order that alternates from cell to cell is no altermagnet. For each of the 7 distinct ways to double the cell, the one that is most like this order was also run, with no atom moved from this order's own relaxed structure. The lowest of those, which alternates across the (101) planes, lies within 0.5 meV per Cr of it, which is too close to rank. The energy that is given for the best other order counts the lowest of the doubled cells too.", "The splittings leave out spin–orbit coupling, and are between each band and the same band of the other spin at its k-point. The largest splitting found in the top 1 eV of the filled states is 0.32 eV, between −1.01 and −0.69 eV from the valence top, at a point near k = (0.29, 0.23, 0.04). Bands are paired in order of energy, which understates a splitting where they cross. Here k is in the reciprocal axes of the conventional cell."]}, "run_times": {"this_property": ["r²SCAN+U single point, 8 runs (spin-polarised): from 19 s (28 atoms, 64 k-points) to 51 s (56 atoms, 32 k-points) on 16 vCPUs (AMD EPYC), summing to 4.5 min."]}}